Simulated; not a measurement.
{"formula": "Cs2ZrF6", "space_group": "P-3m1", "property": "band gap", "method": {"name": "HSE06, without phonons or spin–orbit coupling, but for the values that name the coupling", "program": "dft"}, "notes": ["Coordinates of k are in the reciprocal axes of the conventional cell."], "caution": "The crystal's structure or ground state is in some doubt; see the notes after the results.", "structure": {"cell": {"a": 6.4, "c": 4.977}, "sites": [["Cs", "2d", "1/3", "2/3", 0.3023], ["Zr", "1a", 0, 0, 0], ["F", "6i", 0.1521, 0.8479, 0.7771]], "relaxed_in": "r²SCAN", "starting_structure": "a measured one from the Crystallography Open Database"}, "values": {"band_gap_eV": 9.22, "gap_type": "direct", "valence_top_at": "Γ", "conduction_bottom_at": "Γ", "least_direct_gap_eV": 9.22, "band_gap_with_spin_orbit_eV": 9.18}, "ground_state": {"method": "r²SCAN", "program": "dft", "energy_above_hull_meV_per_atom": 0, "band_gap_eV": 7.7, "magnetic_order": "none"}, "notes_on_the_results": {"notes": ["The valence bands are as high at a point near k = (0, 0, 0.25), to within 0.01 eV.", "The gap with spin–orbit coupling is HSE06's, less the 0.04 eV that the coupling takes from the gap in r²SCAN on this structure.", "The remaining notes are on the crystal's structure and ground state.", "Learned potentials relaxed some other structures of this formula and put them higher, and DFT didn't calculate them, so one may still be lower."], "on_the_method": {"known_error": "In our tests on 19 halides to which it gave over 6 eV, HSE06 was 2 eV narrower than the measured gap on average."}}, "run_times": {"this_property": ["HSE06 single point with band energies (9 atoms, 36 k-points, bands at 3 k-points): 11 s on 16 vCPUs (AMD EPYC).", "r²SCAN+SOC single point with band energies (9 atoms, 60 k-points, with a search for the band edges over many further k-points): 7 s on 16 vCPUs (AMD EPYC).", "Together these used 4.8 vCPU-minutes.", "Of these, the runs added for a study of the band edges with spin–orbit coupling (methods run: r²SCAN+SOC) used 1.9 vCPU-minutes.", "A calculation may also rest on runs that weren't added for it."]}}